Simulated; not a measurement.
{"formula": "NiPdCu6", "space_group": "P4/mmm", "property": "electric field gradients and quadrupole couplings", "method": {"name": "r²SCAN", "program": "dft", "known_error": "In our tests on 74 crystals, 83 quadrupole couplings of various elements lay typically 10% from the measured ones, and within 25% four times in five, though small ones can be far off."}, "notes": ["The gradients are for atoms at rest. Vzz is the tensor's principal value of largest size. A coupling is the size of eQVzz/h, for the isotope's tabulated quadrupole moment Q (Stone, IAEA, INDC(NDS)-0833, 2021). A site's number counts its element's sites in the structure's order."], "caution": "Some of these results are doubtful; see the notes after them.", "structure": {"cell": {"a": 3.616, "c": 7.197}, "sites": [["Ni", "1a", 0, 0, 0], ["Pd", "1b", 0, 0, 0.5], ["Cu", "1c", 0.5, 0.5, 0], ["Cu", "1d", 0.5, 0.5, 0.5], ["Cu", "4i", 0, 0.5, 0.2391]], "relaxed_in": "r²SCAN", "starting_structure": "a calculated one from the Alexandria database"}, "values": {"sites": {"Ni": {"Vzz_1e21_V_per_m2": null}, "Pd": {"Vzz_1e21_V_per_m2": null}, "Cu1": {"Vzz_1e21_V_per_m2": 1.52, "asymmetry": 0.0, "Vzz_axis": "along c", "isotope": "63Cu", "quadrupole_coupling_size_MHz": 8.11, "highest_NQR_line_MHz": 4.06}, "Cu2": {"Vzz_1e21_V_per_m2": 2.94, "asymmetry": 0.0, "Vzz_axis": "along c", "isotope": "63Cu", "quadrupole_coupling_size_MHz": 15.6, "highest_NQR_line_MHz": 7.82}, "Cu3": {"Vzz_1e21_V_per_m2": 2.08, "asymmetry": 0.01, "Vzz_axis": "at right angles to c", "isotope": "63Cu", "quadrupole_coupling_size_MHz": 11.0, "highest_NQR_line_MHz": 5.53}}}, "ground_state": {"method": "r²SCAN", "program": "dft", "energy_above_hull_meV_per_atom": 23, "magnetic_order": "none"}, "notes_on_the_results": {"notes": ["In 10²¹ V/m², Vzz comes out as −0.21 (asymmetry 0.00) at Ni and −0.31 (asymmetry 0.00) at Pd. That isn't given as a value, since it changes much with the k-points.", "By Löwdin's projections, Cu1's d orbitals hold 9.78 electrons, and dxy + dx²−y² − (dxz + dyz)/2 − dz² is −0.01, with z along the axis of Vzz; Cu2's d orbitals hold 9.79 electrons, and dxy + dx²−y² − (dxz + dyz)/2 − dz² is 0.00, with z along the axis of Vzz; Cu3's d orbitals hold 9.79 electrons, and dxy + dx²−y² − (dxz + dyz)/2 − dz² is 0.00, with z along the axis of Vzz. These counts move charge from anions to cations, so they compare only between sites with like neighbours, and to about 0.03 electron. A positive imbalance makes Vzz more positive, but uneven p orbitals, which aren't counted, often outweigh it."]}, "run_times": {"this_property": ["r²SCAN single point with electric field gradients (8 atoms, 4,096 k-points): 26 s on 16 vCPUs (AMD EPYC).", "r²SCAN single point with electric field gradients (8 atoms, 1,960 k-points): 42 s on 4 vCPUs (AMD EPYC).", "r²SCAN single point (8 atoms, 968 k-points): 59 s on 4 vCPUs (AMD EPYC).", "Together these used 14 vCPU-minutes."]}}